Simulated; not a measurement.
{"formula": "CeMoO4Cl", "space_group": "P2_1/c", "property": "relaxed structure and ground state", "method": {"name": "PBEsol", "program": "dft", "in_general": "The crystal is relaxed with density functional theory in a plane-wave PAW code, using PBEsol, a GGA functional, with spin. DFT starts from a learned potential's guess (PET-MAD or PET-OMat) where that lies near the starting structure, and from the starting structure too where the guess goes far. A few collinear magnetic orders are tried wherever a moment survives, and the relaxation keeps the starting symmetry unless such an order lowers it. All this is at 0 K, for perfectly ordered crystals, without zero-point energy, spin–orbit coupling, a Hubbard U or long-range dispersion forces.", "caveats": ["The ground state's runs didn't search the filling of the open d or f shell, so a state of lower energy, perhaps with a gap, may have been missed."]}, "notes": ["Ce's 4f electrons are in the valence. Functionals often place such levels poorly, and we haven't tested PBEsol on them."], "values": {"volume_Å3_per_atom": 14.98, "density_g_per_cm3": 5.31, "formation_energy_eV_per_atom": -2.5, "band_gap_eV": 0.0, "magnetic_order": "antiferromagnetic", "net_spin_moment_μB_per_formula_unit": 0.0, "largest_atomic_spin_moment_μB": 0.53}, "structure": {"cell": {"a": 9.559, "b": 5.837, "c": 7.516, "beta": 90.23}, "sites": [["Ce", "4e", 0.213, 0.1864, 0.1236], ["Mo", "4e", 0.3523, 0.7494, 0.8755], ["O", "4e", 0.2603, 0.0257, 0.4125], ["O", "4e", 0.2643, 0.0257, 0.8355], ["O", "4e", 0.3339, 0.6794, 0.6248], ["O", "4e", 0.4659, 0.2472, 0.6239], ["Cl", "4e", 0.0185, 0.732, 0.6274]], "relaxed_in": "PBEsol", "starting_structure": "a measured one from the Crystallography Open Database", "before_relaxation": {"space_group": "Pc", "cell": {"a": 9.551, "b": 5.793, "c": 7.95, "beta": 90.01}, "sites": [["Ce", "2a", 0, 0.0497, 0], ["Ce", "2a", 0.414, 0.4504, 0.2494], ["Mo", "2a", 0.5642, 0.002, 0.0349], ["Mo", "2a", 0.8492, 0.4941, 0.7833], ["O", "2a", 0.4694, 0.2714, 0.5238], ["O", "2a", 0.4751, 0.2634, 0.9682], ["O", "2a", 0.5465, 0.0702, 0.2514], ["O", "2a", 0.6711, 0.4984, 0.2404], ["O", "2a", 0.7446, 0.0269, 0.5009], ["O", "2a", 0.8568, 0.4391, 0.0015], ["O", "2a", 0.9351, 0.2304, 0.2746], ["O", "2a", 0.9403, 0.239, 0.7199], ["Cl", "2a", 0.1822, 0.4896, 0.9986], ["Cl", "2a", 0.2301, 0.0092, 0.2474]]}}, "measured": ["The calculation began from the structure of COD 7714750 (Jiao et al., Dalton Transactions, 2023, doi:10.1039/d3dt03640e)."], "notes_on_the_results": {"notes": ["Relaxed CeMoO₄Cl: space group P2_1/c, 28 atoms in the primitive cell, 14.98 Å³ per atom, 5.31 g/cm³", "The crystal began in space group Pc with 28 atoms in the primitive cell, and ended within 0.03 Å of this higher symmetry.", "Neighbours: Ce has 6 O at 2.36 to 2.45 Å and 3 Cl (1 at 2.91, 1 at 2.94 and 1 at 3.07 Å) [1 more Cl at 3.87 Å]. Mo has 5 O at 1.74 to 1.94 Å [MoO₅ trigonal bipyramid]. O1 and O2 have 1 Mo at 1.84 to 1.85 Å and 2 Ce at 2.36 to 2.41 Å. O3 has 2 Mo at 1.93 and 1.94 Å (153° apart) and 1 Ce at 2.43 Å. O4 has 1 Mo at 1.74 Å and 1 Ce at 2.45 Å. Cl has 3 Ce (1 at 2.91, 1 at 2.94 and 1 at 3.07 Å). The shortest Ce–Mo distance is 3.43 Å, Mo–Mo 3.76 Å and Ce–Ce 3.83 Å.", "DFT ends in this structure both from the starting structure and from a learned potential's guess.", "Formation energy: −2.500 eV per atom, from fcc Ce (space group Fm-3m), bcc Mo (space group Im-3m), O₂ molecules and Cl₂ molecules.", "Magnetism: undecided, since the lowest states are too close to rank with confidence. One has a net moment of 0.7 μB per formula unit, and the results here are for another, which is antiferromagnetic, with no net moment. Spins are parallel out to 3.83 Å, and opposed in half of the Ce–Ce pairs at 4.97 Å and in half at 5.36 Å. The moments within atomic spheres, whose radii are about 0.4 of each atom's shortest bond and so grow with it, are Ce ±0.53 μB.", "This is the lowest state found from 12 collinear starts. On the structure relaxed from parallel spins, rougher runs with fewer k-points give the states these energies in meV per Ce, by the share of Ce–Ce pairs that are opposed: this order (none at 3.83 Å, half at 4.97 Å and half at 6.20 Å), −2.9; half at 3.83 Å, none at 4.97 Å and all at 6.20 Å, −0.9; parallel, 0; half at 3.83 Å, none at 4.97 Å and none at 6.20 Å, +0.3; all at 3.83 Å, all at 4.97 Å and all at 6.20 Å, +1.4. With each relaxed and with the full k-points, this state lies 3.5 meV per Ce below parallel spins. The list leaves out further states, from +1.1 up.", "Band gap (PBEsol): none, or under 0.05 eV, as the valence and conduction bands touch or nearly do. They are at most 0.01 eV apart, and the search goes no further. The density of states at the Fermi level, averaged over about 0.1 eV, is 1.14 per eV per atom."]}, "run_times": {"this_calculation": ["The learned potential PET-MAD, first guess at the structure, which DFT may not use (28 atoms): 16 s on 4 vCPUs (AMD EPYC).", "PBEsol single point, 3 runs (28 atoms): from 9 s (48 k-points, light settings) to 4.9 min (24 k-points, spin-polarised) on 4 vCPUs, summing to 8.7 min.", "PBEsol single point, 17 runs: from 26 s (28 atoms, 224 k-points) to 9.4 min (56 atoms, 120 k-points, spin-polarised) on 16 vCPUs, summing to 31 min.", "PBEsol relaxation, 4 runs (28 atoms): from 5.7 min (90 k-points, 12 steps) to 13 min (90 k-points, spin-polarised, 17 steps) on 16 vCPUs, summing to 33 min.", "PBEsol relaxation (56 atoms, 54 k-points, spin-polarised, 14 steps): 3.0 h on 32 vCPUs (AMD EPYC).", "PBEsol relaxation, with its SCF unconverged (56 atoms, 54 k-points, spin-polarised): 19 min on 16 vCPUs (AMD EPYC).", "PBEsol single point with band energies (56 atoms, 120 k-points, bands at 154 k-points, spin-polarised): 35 min on 16 vCPUs (Intel Xeon).", "Together these used 127 vCPU-hours."]}}